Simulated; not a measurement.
{"formula": "CsKPtSe2", "space_group": "Imm2", "property": "band gap", "method": {"name": "HSE06, without phonons or spin–orbit coupling, but for the values that name the coupling", "program": "dft", "known_error": "In our tests on nine compounds of Pd, Pt or Ir without moments, none an oxide, fluoride or chloride, HSE06 missed the measured gap by 0.3 eV on average, either way."}, "notes": ["HSE06's band edges were sought on its k-mesh, at points where the ground state's bands lie at or near their edges, and where its own levels pointed to a narrower gap. So a place that symmetry doesn't fix is usually taken from those bands, and is only rough.", "The change that spin–orbit coupling makes to the gap is from HSE06 made self-consistent with it.", "Coordinates of k are in the reciprocal axes of the conventional cell."], "structure": {"cell": {"a": 3.792, "b": 7.657, "c": 10.147}, "sites": [["Cs", "2a", 0, 0, 0], ["K", "2a", 0, 0, 0.3956], ["Pt", "2b", 0, 0.5, 0.1911], ["Se", "4d", 0, 0.2114, 0.6912]], "relaxed_in": "r²SCAN+rVV10", "starting_structure": "a calculated one from the Open Quantum Materials Database"}, "values": {"band_gap_eV": 2.0, "gap_type": "indirect", "valence_top_at": "Γ", "conduction_bottom_at": "near k = (0.27, 0.48, 0)", "least_direct_gap_eV": 2.67, "least_direct_gap_at": "zone-boundary point k = (0.5, 0.5, 0.5)", "band_gap_with_spin_orbit_eV": 1.99, "least_direct_gap_with_spin_orbit_eV": 2.62}, "ground_state": {"method": "r²SCAN+rVV10", "program": "dft", "energy_above_hull_meV_per_atom": 27, "band_gap_eV": 1.24, "band_gap_with_spin_orbit_eV": 1.21, "magnetic_order": "none"}, "run_times": {"this_property": ["HSE06 single point with band energies, 2 runs (5 atoms): 20 s (45 k-points, bands at 2 k-points) and 27 s (135 k-points, bands at 8 k-points) on 16 vCPUs (Intel Xeon).", "HSE06+SOC single point with band energies (5 atoms, 45 k-points, bands at 2 k-points): 82 s on 16 vCPUs (Intel Xeon).", "Together these used 34 vCPU-minutes."]}}